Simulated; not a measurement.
{"formula": "CuMn3(PO4)4", "space_group": "Pm", "property": "surface energy and work function", "of": {"face": "(0 1 1)", "terminations": ["O, with O at 0.12 Å, P at 0.78 Å, 2 O at 0.93 Å and Cu at 1.43 Å beneath it as cut", "O, with O at 0.12 Å, P at 0.77 Å, 2 O at 0.93 Å and Mn at 1.41 Å beneath it as cut"]}, "method": {"name": "r²SCAN on a slab", "program": "dft", "known_error": "In our r²SCAN tests on four faces of Fe and Ni, work functions were 0.25 to 1.0 eV too low, and Fe's mean surface energy matched measurement; other magnets' are untested."}, "notes": ["The surface stress is rough: in our test on one face of a metal, it went from 0.8 to 1.9 N/m with the mesh and the thickness.", "The moments are sizes, for each element's outermost atoms, however deep those lie. Each is within a sphere whose radius is about 0.4 of its atom's shortest bond, so a change in that bond at the face changes the value by that alone.", "The cut isn't flat, but goes round some atoms.", "The cut breaks 7.5 Mn–O (1.87 to 1.99 Å) and 3.8 Cu–O (1.89 to 2.04 Å) bonds per nm², for the two new faces together.", "The slab's two sides differ, so its energy and stress are their means, and any pair of numbers is in the order of the terminations.", "The slab's atoms weren't shaken in DFT, so any distortion that orders the orbitals at the face may have been missed. In our tests with a U on six faces whose ions have a choice of orbitals, shaking lowered two surface energies, by 12 and 23%.", "The slab is bare and stoichiometric. A learned potential (PET-OMat) chose its cut and starting positions, from which r²SCAN relaxed it, with its middle held. A reconstruction may have been missed, and no other thickness was tried.", "The remaining notes are on the crystal's structure and ground state.", "r²SCAN binds monovalent Cu in oxides too weakly against divalent Cu and the metal, by about 0.1 eV for each Cu atom in our test against measurement. So it makes Cu₂O unstable against CuO and Cu, though the real one is stable.", "Without a U, r²SCAN can turn an insulating oxide or halide with moments into a metal.", "r²SCAN can give a metal moments that are too large, or that the real one lacks, and can choose the wrong order."], "caution": "Some of these results are doubtful; see the notes after them.", "values": {"mean_surface_energy_J_per_m2": 0.8, "work_function_eV": [7.93, 7.56], "mean_tensile_surface_stress_averaged_over_directions_N_per_m": -1.8, "outer_atoms_move_out_from_slab_middle_A": [{"O": 0.03}, {"O": -0.01}], "moment_within_spheres_of_topmost_atoms_μB": [{"Cu": 0.47, "Mn": 2.82}, {"Cu": 0.73, "Mn": 3.13}], "their_moment_within_spheres_in_the_crystal_μB": [{"Cu": 0.77, "Mn": 3.19}, {"Cu": 0.77, "Mn": 2.88}]}, "structure": {"cell": {"a": 4.747, "b": 5.811, "c": 9.604, "beta": 90.53}, "sites": [["Cu", "1a", -0.0057, 0, 0.011], ["Mn", "1a", 0.342, 0, 0.5073], ["Mn", "1b", 0.4745, 0.5, 0.0668], ["Mn", "1b", 0.8356, 0.5, 0.5697], ["P", "1a", 0.5095, 0, 0.1968], ["P", "1a", 0.8096, 0, 0.6969], ["P", "1b", 0.3026, 0.5, 0.3807], ["P", "1b", 1.0288, 0.5, 0.886], ["O", "1a", 0.1255, 0, 0.6677], ["O", "1a", 0.1928, 0, 0.18], ["O", "1a", 0.5772, 0, 0.3543], ["O", "1a", 0.7592, 0, 0.8509], ["O", "1b", 0.0684, 0.5, 0.7281], ["O", "1b", 0.2454, 0.5, 0.2242], ["O", "1b", 0.6204, 0.5, 0.4067], ["O", "1b", 0.7134, 0.5, 0.9134], ["O", "2c", 0.1912, 0.2983, 0.9568], ["O", "2c", 0.1549, 0.2944, 0.4537], ["O", "2c", 0.6543, 0.2116, 0.1271], ["O", "2c", 0.6569, 0.2051, 0.6216]], "relaxed_in": "r²SCAN", "starting_structure": "a calculated one from the Materials Project", "slab": {"atoms": 144, "thickness_A": 14.9, "surface_cell": {"a": 4.75, "b": 22.45, "gamma": 89.5}}}, "ground_state": {"method": "r²SCAN", "program": "dft", "energy_above_hull_meV_per_atom": 36, "magnetic_order": "antiferromagnetic", "kind_of_order_is_decided_in_this_method": false}, "notes_on_the_results": {"notes": ["Relaxing moves O atoms by up to 1.4 Å, so the values are of a face that has rearranged, and may no longer end as it was cut.", "The slab was started in the crystal's magnetic order, and no other was tried, but the spins of some Cu atoms near a face turned over.", "In r²SCAN+U (U = 1.7 eV on Mn) the crystal is a metal. Here it's relaxed and cut without the U, which our slabs keep only for closed shells, or for magnets with a clear gap. The slab's d or f electrons may still have settled in other orbitals than the crystal's, which isn't checked directly.", "The remaining notes are on the crystal's structure and ground state.", "The magnetic order is undecided, since the lowest states are too close to rank with confidence."]}, "run_times": {"this_property": ["The learned potential PET-OMat, first guess at the structure, which DFT may not use (48 atoms): 16 s on 4 vCPUs (AMD EPYC).", "The learned potential PET-OMat, screening and relaxations of candidate slabs, 5 runs: from 8 s (at most 96 atoms) to 9.0 min (at most 96 atoms, 1 face) on 16 vCPUs, summing to 28 min.", "r²SCAN relaxation in a fixed cell, 4 runs (spin-polarised, cell with vacuum): from 6.6 min (48 atoms, 56 k-points, 7 steps) to 32 min (144 atoms, 16 k-points, 8 steps) on 16 vCPUs (Intel Xeon), summing to 66 min.", "r²SCAN single point, 6 runs (spin-polarised): from 3.6 min (48 atoms, 120 k-points, cell with vacuum) to 9.7 min (48 atoms, 504 k-points) on 16 vCPUs (Intel Xeon), summing to 46 min.", "r²SCAN single point (144 atoms, 36 k-points, spin-polarised, cell with vacuum): 16 min on 32 vCPUs (Intel Xeon).", "Together these used 46 vCPU-hours.", "These runs were for 4 cuts of its faces together."]}}